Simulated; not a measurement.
{"formula": "Rb3NaTiO4", "space_group": "P2_1/c", "property": "Bader charges", "method": {"name": "r²SCAN, with Bader's analysis of the density", "program": "our DFT code", "known_error": "In our tests on over 100 crystals, our DFT code's and VASP's mean charges of an element differed by 0.01 e in the median, and by about 0.3 e at most, in perchlorates, where our DFT code's match a calculation with all the electrons."}, "notes": ["A Bader charge is not an oxidation state: in a salt it's usually smaller, and in an alloy it also counts how the atoms share the space.", "Our own script averages the atoms' charges, and gives any maximum of the density on a bond between two like atoms of a non-metal or metalloid to those atoms.", "The remaining notes are on the crystal's structure and ground state.", "In a wide-gap oxide of Ti, V, Nb, Ta, Mo or W, the gap in r²SCAN is typically 0 to 15% below the measured edge of absorption, by our tests."], "structure": {"cell": {"a": 10.734, "b": 6.391, "c": 10.872, "beta": 112.67}, "sites": [["Rb", "4e", 0.0359, 0.1552, 0.168], ["Rb", "4e", 0.3187, 0.6227, 0.8921], ["Rb", "4e", 0.4587, 0.1188, 0.8121], ["Na", "4e", 0.1273, 0.6114, 0.1079], ["Ti", "4e", 0.241, 0.137, 0.9846], ["O", "4e", 0.1117, 0.1596, 0.4601], ["O", "4e", 0.2088, 0.0232, 0.8212], ["O", "4e", 0.2326, 0.5732, 0.5968], ["O", "4e", 0.4098, 0.249, 0.546]], "relaxed_in": "r²SCAN", "starting_structure": "a calculated one from the Materials Project"}, "values": {"mean_charges_e": {"Rb": 0.82, "Na": 0.86, "Ti": 2.14, "O": -1.37}, "mean_basin_volumes_Å3": {"Rb": 25.9, "Na": 9.1, "Ti": 8.4, "O": 19.2}}, "ground_state": {"method": "r²SCAN", "program": "our DFT code", "energy_above_hull_meV_per_atom": 0, "magnetic_order": "none"}, "run_times": {"this_property": ["Our DFT code, r²SCAN single point with Bader charges (36 atoms, 60 k-points): 29 s on 16 vCPUs (AMD EPYC)."]}}